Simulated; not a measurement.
{"formula": "Rb2V3O8", "space_group": "P4bm", "property": "a calculation that gave no result", "of": {"calculation": "a slab", "settings": {"faces": 3, "most_electrons": 3000, "hybrid_electrons": 1650, "states": true, "thickness": 12, "hybrid": true}, "face": "(1 0 1)", "cut": "2 of 2"}, "method": {"name": "a slab, for the crystal as relaxed in r²SCAN+U (U = 1 eV on V)", "program": "dft"}, "notes": ["The remaining notes are on the crystal's structure and ground state.", "r²SCAN+U can choose the wrong magnetic order, or give one to a crystal that really has none.", "A U can give moments to a compound with one d electron that really has none, as it does the metal SrVO₃, and VO₂, whose ions really pair."], "caution": "Some of these results are doubtful; see the notes after them.", "structure": {"cell": {"a": 8.898, "c": 5.614}, "sites": [["Rb", "4c", 0.1698, 0.6698, 0], ["V", "2a", 0, 0, 0.4695], ["V", "4c", 0.3664, 0.8664, 0.4749], ["O", "2a", 0, 0, 0.7546], ["O", "2b", 0.5, 0, 0.3594], ["O", "4c", 0.3703, 0.8703, 0.7655], ["O", "8d", 0.085, 0.1929, 0.3672]], "relaxed_in": "r²SCAN+U (U = 1 eV on V)", "starting_structure": "a calculated one from the Materials Project"}, "ground_state": {"method": "r²SCAN+U", "program": "dft", "energy_above_hull_meV_per_atom": 0, "magnetic_order": "ferromagnetic", "kind_of_order_is_decided_in_this_method": false}, "notes_on_the_results": {"notes": ["Those differ slightly, which adds to the error of any difference between the runs, and can by itself fail a check.", "The slab of (1 0 1) gave no values. A run needed more time or memory than it was given.", "The remaining notes are on the crystal's structure and ground state.", "The magnetic order is undecided, since the lowest states are too close to rank with confidence."]}, "run_times": {"this_calculation": ["The learned potential PET-OMat, first guess at the structure, which DFT may not use (26 atoms): 14 s on 4 vCPUs (AMD EPYC).", "The learned potential PET-OMat, screening and relaxations of candidate slabs, 7 runs: from 9 s (at most 96 atoms) to 7.2 min (at most 200 atoms, 5 faces) on 16 vCPUs, summing to 23 min.", "r²SCAN+U single point (78 atoms, 9 k-points, spin-polarised, cell with vacuum): 21 min on 16 vCPUs (AMD EPYC).", "r²SCAN+U single point (78 atoms, 49 k-points, spin-polarised, cell with vacuum): 59 min on 32 vCPUs (Intel Xeon).", "r²SCAN+U single point, 6 runs (26 atoms, spin-polarised): from 37 s (36 k-points) to 4.4 min (588 k-points) on 4 vCPUs, summing to 9.4 min.", "r²SCAN+U single point, 8 runs (spin-polarised): from 31 s (52 atoms, 6 k-points, cell with vacuum) to 15 min (156 atoms, 6 k-points, cell with vacuum) on 16 vCPUs (AMD EPYC), summing to 42 min.", "r²SCAN+U single point, 3 runs (spin-polarised, cell with vacuum): from 5.2 min (130 atoms, 6 k-points) to 23 min (156 atoms, 21 k-points) on 32 vCPUs (AMD EPYC), summing to 41 min.", "r²SCAN+U relaxation in a fixed cell, 3 runs (spin-polarised): from 92 s (52 atoms, 6 k-points, cell with vacuum, 7 steps) to 2.9 min (78 atoms, 6 k-points, cell with vacuum, 8 steps) on 16 vCPUs, summing to 6.4 min.", "r²SCAN+U single point with band energies (78 atoms, 12 k-points, bands at 29 k-points, spin-polarised, cell with vacuum): 4.5 min on 16 vCPUs (AMD EPYC).", "r²SCAN+U single point with band energies (26 atoms, 16 k-points, bands at 1 k-point, spin-polarised): 26 s on 4 vCPUs (AMD EPYC).", "HSE06 single point with band energies (26 atoms, 16 k-points, bands at 1 k-point, spin-polarised): 70 s on 16 vCPUs (AMD EPYC).", "HSE06 single point (52 atoms, 6 k-points, spin-polarised, cell with vacuum): 61 min on 16 vCPUs (AMD EPYC).", "r²SCAN+U single point, out of memory, 2 runs (130 atoms, 42 k-points, spin-polarised, cell with vacuum): 93 to 95 s each on 32 vCPUs (Intel Xeon).", "Together these used 98 vCPU-hours."]}}